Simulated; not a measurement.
{"formula": "Cu2FeTi3S8", "space_group": "R-3m", "property": "electric field gradients and quadrupole couplings", "method": {"name": "r²SCAN", "program": "dft", "known_error": "In our tests on 74 crystals, none a known magnet or with a U, 83 quadrupole couplings lay typically 10% from the measured ones, but small ones can be far off, and in four salts with nearly degenerate d orbitals Fe's Mössbauer splittings were mostly 1.6 to 3 times too large."}, "notes": ["The gradients are for atoms at rest. Vzz is the tensor's principal value of largest size. A coupling is the size of eQVzz/h, for the isotope's tabulated quadrupole moment Q (Stone, IAEA, INDC(NDS)-0833, 2021). A site's number counts its element's sites in the structure's order.", "The remaining notes are on the crystal's structure and ground state.", "Without a U, r²SCAN can turn an insulating sulfide or selenide with moments into a metal, as r²SCAN did GaV₄S₈ in our tests, though most such metals had no gap in HSE06 either.", "r²SCAN can give a metal moments that are too large, or that the real one lacks, and can choose the wrong order."], "caution": "Some of these results are doubtful; see the notes after them.", "values": {"sites": {"Cu": {"Vzz_1e21_V_per_m2": 0.78, "asymmetry": 0.14, "Vzz_axis": "along c (towards a neighbouring S)", "isotope": "63Cu", "quadrupole_coupling_size_MHz": 4.14, "highest_NQR_line_MHz": 2.08}, "Fe": {"Vzz_1e21_V_per_m2": 5.31, "asymmetry": 0.28}, "Ti": {"Vzz_1e21_V_per_m2": 1.55, "asymmetry": 0.0, "isotope": "49Ti", "quadrupole_coupling_size_MHz": 9.23, "highest_NQR_line_MHz": 1.98}, "S1": {"Vzz_1e21_V_per_m2": 1.68, "asymmetry": 0.06, "isotope": "33S", "quadrupole_coupling_size_MHz": 2.82, "highest_NQR_line_MHz": 1.41}, "S2": {"Vzz_1e21_V_per_m2": 1.65, "asymmetry": 0.89, "isotope": "33S", "quadrupole_coupling_size_MHz": 2.77, "highest_NQR_line_MHz": 1.56}}}, "structure": {"cell": {"a": 7.035, "c": 17.372}, "sites": [["Cu", "6c", 0, 0, 0.3765], ["Fe", "3a", 0, 0, 0], ["Ti", "9d", 0.5, 0, 0.5], ["S", "6c", 0, 0, 0.2462], ["S", "18h", 0.1596, 0.8404, 0.0861]], "relaxed_in": "r²SCAN", "starting_structure": "a calculated one from the Materials Project"}, "ground_state": {"method": "r²SCAN", "program": "dft", "energy_above_hull_meV_per_atom": 16, "magnetic_order": "antiferromagnetic"}, "notes_on_the_results": {"notes": ["By Löwdin's projections, Cu's d orbitals hold 9.70 electrons, and dxy + dx²−y² − (dxz + dyz)/2 − dz² is 0.00, with z along the axis of Vzz. These counts move charge from anions to cations, so they compare only between sites with like neighbours, and to about 0.03 electron. A positive imbalance makes Vzz more positive, but uneven p orbitals, which aren't counted, often outweigh it.", "At Fe, Ti, S1 and S2, a coarser mesh of k-points may change the gradient by up to a quarter, or by 0.04 × 10²¹ V/m² where it is small.", "The gradients are those of the magnetic state, whose order, uneven filling of the orbitals or slight distortion can give a site a gradient or an asymmetry that the structure's symmetry forbids. Where it makes a site's atoms differ, the largest is given. Vzz runs from +1.45 to +1.55 at Ti and from +1.58 to +1.65 at S2. An NQR line leaves out the hyperfine field of that order, which would split it.", "Where the asymmetry is near 1, Vzz's sign and axis say little.", "The remaining notes are on the crystal's structure and ground state.", "In its magnetic order, a distortion strains the crystal by up to 0.3% and shifts atoms by up to 0.01 Å, which is averaged out in the structure that is given."]}, "run_times": {"this_property": ["r²SCAN single point with electric field gradients, 2 runs (28 atoms, spin-polarised): 2.8 min (120 k-points) and 4.8 min (216 k-points) on 16 vCPUs (AMD EPYC).", "r²SCAN single point (28 atoms, 216 k-points, spin-polarised): 4.8 min on 16 vCPUs (AMD EPYC).", "Together these used 3.3 vCPU-hours."]}}